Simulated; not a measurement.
{"formula": "Cu3VTe3Se", "space_group": "R3m", "property": "Seebeck coefficient against doping and temperature", "of": {"carriers": "holes"}, "method": {"name": "Boltzmann equation at a constant relaxation time, on r²SCAN's bands with spin–orbit coupling", "program": "The DFT code and BoltzTraP2 26.3.1", "known_error": "In our tests on 18 doped crystals with gaps under 1 eV in r²SCAN, it missed 76 measured coefficients by 24 μV/K in the median, and nine in ten by under 100."}, "notes": ["BoltzTraP2 interpolated the bands from 172 k-points that symmetry leaves distinct, and misses further points near the edges by about 1 meV.", "Each mass is that of one parabolic band with as many holes and the same conductivity or Seebeck coefficient. Those are of the holes alone, and count the undoped crystal's own among them.", "The values without an axis are for grains of all orientations side by side.", "While one sign of carrier conducts, the coefficient depends on how the relaxation time changes with energy, and not on its length. The second set of values has scattering in proportion to the density of states, which in doped crystals missed measurements by more, nearly always falling short, and sometimes had the wrong sign.", "Doping only moves the Fermi level in the static crystal's bands, which is crude at 10²¹ per cm³. Phonon drag and polarons are left out, and whether the crystal can be so doped or so heated isn't calculated.", "The remaining notes are on the crystal's structure and ground state.", "r²SCAN puts Cu's and Ag's filled d levels too high, so such a compound's gap is typically 0.6 to 1.1 eV too narrow, and can close."], "caution": "Some of these results are doubtful; see the notes after them.", "structure": {"cell": {"a": 8.174, "c": 10.265}, "sites": [["Cu", "9b", 0.1638, 0.8362, 0], ["V", "3a", 0, 0, 0.1662], ["Te", "9b", 0.1704, 0.8296, 0.2496], ["Se", "3a", 0, 0, 0.9379]], "relaxed_in": "r²SCAN", "starting_structure": "a calculated one from the Materials Project"}, "values": {"net_doping_per_cm3": [1e+18, 1e+19, 1e+20, 1e+21], "seebeck_coefficient_microvolt_per_K": {"300 K": [391, 201, 75, 51], "600 K": [454, 313, 162, 87], "900 K": [282, 330, 234, 114]}, "seebeck_coefficient_with_scattering_by_density_of_states_microvolt_per_K": {"300 K": [338, 149, 18, 9], "600 K": [407, 228, 61, 14], "900 K": [307, 263, 111, 19]}, "seebeck_coefficient_by_axis_microvolt_per_K": {"a": {"300 K": [391, 201, 71, 48], "600 K": [451, 307, 153, 82], "900 K": [277, 321, 223, 108]}, "c": {"300 K": [390, 203, 85, 57], "600 K": [460, 330, 183, 96], "900 K": [297, 352, 258, 125]}}, "conductivity_over_relaxation_time_1e18_per_ohm_m_s": {"300 K": [0.058, 0.57, 4.6, 33], "600 K": [0.06, 0.48, 4.2, 31], "900 K": [0.36, 0.58, 3.7, 28]}, "conductivity_over_relaxation_time_by_axis_1e18_per_ohm_m_s": {"a": {"300 K": [0.065, 0.64, 5.1, 31], "600 K": [0.066, 0.53, 4.5, 30], "900 K": [0.39, 0.62, 3.9, 26]}, "c": {"300 K": [0.043, 0.42, 3.6, 35], "600 K": [0.047, 0.38, 3.5, 33], "900 K": [0.32, 0.51, 3.4, 30]}}, "undoped_seebeck_coefficient_microvolt_per_K": {"600 K": 357, "900 K": 270}, "undoped_seebeck_coefficient_with_scattering_by_density_of_states_microvolt_per_K": {"600 K": 482, "900 K": 312}, "undoped_seebeck_coefficient_by_axis_microvolt_per_K": {"a": {"600 K": 368, "900 K": 265}, "c": {"600 K": 330, "900 K": 283}}, "undoped_conductivity_over_relaxation_time_1e18_per_ohm_m_s": {"600 K": 0.027, "900 K": 0.35}, "undoped_conductivity_over_relaxation_time_by_axis_1e18_per_ohm_m_s": {"a": {"600 K": 0.03, "900 K": 0.37}, "c": {"600 K": 0.022, "900 K": 0.3}}, "undoped_carriers_of_each_sign_per_cm3": {"600 K": 4.7e+17, "900 K": 7.3e+18}, "fermi_level_below_the_valence_band_top_eV": {"300 K": [-0.05, 0.01, 0.14, 0.38], "600 K": [-0.16, -0.05, 0.11, 0.36], "900 K": [-0.16, -0.12, 0.06, 0.33]}, "conductivity_mass_in_electron_masses": {"300 K": [0.49, 0.5, 0.62, 0.87], "600 K": [0.57, 0.58, 0.67, 0.91], "900 K": [0.7, 0.7, 0.76, 1.0]}, "seebeck_mass_in_electron_masses": {"300 K": [0.45, 0.45, 0.56, 1.7], "600 K": [0.56, 0.57, 0.73, 1.5], "900 K": [0.79, 0.8, 0.93, 1.4]}, "highest_power_factor_over_relaxation_time_1e10_W_per_m_K2_s": {"300 K": 8.5, "600 K": 23, "900 K": 37}, "doping_at_that_power_factor_per_cm3": {"300 K": 1e+21, "600 K": 9e+20, "900 K": 8e+20}, "seebeck_coefficient_at_that_power_factor_microvolt_per_K": {"300 K": 52, "600 K": 93, "900 K": 124}, "with_a_coefficient_of_at_least_100_microvolt_per_K": {"highest_power_factor_over_relaxation_time_1e10_W_per_m_K2_s": {"300 K": 2.6, "600 K": 23}, "doping_at_that_power_factor_per_cm3": {"300 K": 3e+19, "600 K": 7e+20}, "seebeck_coefficient_at_that_power_factor_microvolt_per_K": {"300 K": 132, "600 K": 100}}, "gap_of_these_bands_eV": 0.61}, "ground_state": {"method": "r²SCAN", "program": "dft", "energy_above_hull_meV_per_atom": 2, "magnetic_order": "none"}, "notes_on_the_results": {"notes": ["The undoped crystal's own electrons and holes change the coefficient by 10 μV/K or more up to 10¹⁸ per cm³ at 600 K and up to 10¹⁹ at 900 K, and the second set's often at heavier doping and lower temperature too. Those values hang on the gap, and on giving electrons and holes the same relaxation time. r²SCAN usually makes a gap too narrow. HSE06 gives these bands a gap of 1.03 eV.", "The bands have a gap of 0.61 eV, against a gap of 0.65 eV without spin–orbit coupling.", "Within 0.3 eV of their top, the valence bands have maxima at the zone-boundary point k = (0, 0, 1.5) (one valley) and at the zone-boundary point k = (0, 0, 1.5) (one valley, 0.20 eV lower). Here k is in the reciprocal axes of the conventional cell. Valleys with a barrier of under 15 meV between them count as one.", "The undoped values hang on the gap, and the coefficient above all on the assumption that electrons and holes have the same relaxation time. At 300 K the gap is too wide for the sums to give them.", "The highest power factor is sought among the dopings of 10¹⁷ to 10²¹ per cm³ that give the coefficient the carriers' own sign, and leave the Fermi level within 0.5 eV of the gap. At 300 and 600 K its coefficient is under 100 μV/K in size, so the carriers' own conduction of heat would leave a poor thermoelectric."]}, "run_times": {"this_property": ["r²SCAN+SOC single point with band energies, 3 runs (8 atoms, 108 k-points): from 16 s (bands at 22 k-points) to 64 s (bands at 159 k-points) on 16 vCPUs (Intel Xeon), summing to 97 s.", "BoltzTraP2, band interpolation and Boltzmann transport (8 atoms, 16 bands, 172 irreducible k-points): 6 s on 4 vCPUs (AMD EPYC).", "BoltzTraP2, band interpolation and search for valleys (8 atoms, 16 bands, 172 irreducible k-points): 3 s on 4 vCPUs (AMD EPYC).", "Together these used 26 vCPU-minutes."]}}